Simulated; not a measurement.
{"step": "AlH(CH3)2I* → AlH(CH3)I* + CH3*", "face": "θ-CuAl₂(101)", "about": "Part of a network of reactions for the thermal atomic layer deposition of CuAl2 on itself. The slab was cut from the crystal at rev-vdW-DF2's lattice (a = 6.044, c = 4.870 Å), and is 6.3 Å thick, with its lowest 42% of atoms held and Al and Cu outermost. In rev-vdW-DF2 its surface energy is 20% above that of the lowest face that was tried, (001), at chemical potentials midway between those of the film's equilibria with its two neighbouring solids. In rev-vdW-DF2's tests of this slab with Cl, CO and an adatom, a finer k-mesh than the energies' moved an energy of adsorption by up to 0.03 eV (2.5%), a wider cell (where the site was the same) by 0.01 eV (1.1%), and more held layers by 0.11 eV (10.4%), where the percentages are of those energies' mean size. By rev-vdW-DF2's static energies this ending would take up more Al even at the film's Al-poor limit, so a lone fragment here binds to a face that would probably be partly covered. The film is taken to be this form of the crystal, though it may grow in another, or be amorphous.", "method": "Plane-wave PAW DFT in our DFT code. rev-vdW-DF2 made the structures and vibrations, from starts that learned potentials proposed, and r²SCAN+rVV10, optB88-vdW and RPBE are single points on those structures. optB88-vdW is close kin to rev-vdW-DF2, so their agreement shows little, and RPBE has no dispersion, so it binds large fragments too weakly. A star marks what is adsorbed. Each fragment is alone in its cell on a clean face, where a film that grows is crowded and rough. Energies are electronic, with no zero-point energy unless they say so. The slab is Al48Cu24, with its lowest 30 atoms held, in a cell of 1.41 nm² by 25 Å, with a dipole correction. Its k-mesh is 2×2 shifted for structures and 3×3 shifted for energies, which are extrapolated from a Gaussian smearing of 0.2 eV. Each energy had a search for lower electronic states. rev-vdW-DF2's also tested for a magnet, and the other methods have spin only where it found one. Wavenumbers are with the slab held still, so by the reduced mass the stretch of a bond to one of its atoms is too low, by up to about half where that atom is much the lighter. Reactants and products are each at their lowest found, and apart, from runs that aren't among those timed here. Atoms count as bonded within 1.22 times the sum of their covalent radii plus 0.1 Å, and hollows of different stacking aren't told apart.", "search": "The learned potential PET-MAD began 36 scans and 80 guesses with the bonds half made, and refined the lowest, which it also tried at 24 other places. Another learned potential climbed from 32 copies of the lowest tops. A second search began from a low pose of AlH(CH3)2I* that DFT had relaxed, and DFT also tried pulling that apart. DFT tried 4 of the lowest paths, and a lower one may exist. Moves between sites and conformers are taken to be faster than the step. One calculator jumped between all these structures, which is the likely cause of any warning on its trajectory's energy.", "known_errors": ["Against 15 barriers of small molecules on Ru, Rh, Ir and NiAl, derived from measurements (three are those of functionals that match molecular beams, one of them RPBE), the mean absolute error was 0.41 eV (46% of the mean size) in rev-vdW-DF2, 0.50 (55%) in r²SCAN+rVV10, 0.35 (39%) in optB88-vdW and 0.16 (18%) in RPBE. On average rev-vdW-DF2 put the 7 from the gas 0.56 eV (77%) too low, the 5 splittings on the surface 0.29 eV (31%) too low and the 3 recombinations 0.28 eV (22%) too high. In rev-vdW-DF2, 29 differences between them of over 0.2 eV (0.87 on average) were 58% off, and 86% had the right sign. So rev-vdW-DF2 missed our pass mark (0.2 eV and 25%, with differences under 50% off and 85% right in sign). RPBE met it. Trends between faces are barely tested. No measured case had a halogen, a precursor or a large ligand, or was on Mo or a silicide.", "In all 26 whole reactions that were checked against tabulated enthalpies (of metal halides, carbonyls and RuO₄), all four methods put the way from the gaseous precursor to the film too far uphill, by a mean 1.6 to 1.9 eV a molecule (47% to 57% of the mean size). Their spread doesn't show this error, and how it's shared among the steps is unknown.", "A random 162 steps were searched again on PET-MAD alone, about three times as hard and from another seed. In rev-vdW-DF2 its top was over 0.1 eV lower (about 14% of a typical barrier) in 24, and that much higher in 11. Only 10 of the lower ones were converged saddles that lead to the products, and those were at most 0.5 eV lower.", "As a test of the program alone, VASP made r²SCAN+rVV10 single points on the same structures for 1099 steps of smaller fragments without spin. Its barriers differed from our DFT code's by a mean 0.004 eV (0.6% of their mean size), and by at most 0.03."], "outcome": "The top is a saddle that was converged on DFT's forces, with a negative curvature along its mode. DFT relaxations from its two sides gave the structures before and after it. Those could stop at 0.05 eV/Å, so either may be a shelf and no true minimum.", "top_above_the_reactants_eV": {"rev-vdW-DF2": 0.85, "r²SCAN+rVV10": 1.0, "optB88-vdW": 0.88, "RPBE": 0.95, "range": "0.15 eV, 16% of their mean size (0.15 eV without RPBE)"}, "reaction_energy_eV": {"rev-vdW-DF2": 0.01, "r²SCAN+rVV10": 0.03, "optB88-vdW": 0.01, "RPBE": 0.02, "range": "0.02 eV, of values near zero (0.02 eV without RPBE)", "signs": "too near zero to tell"}, "rates": {"about": "By transition-state theory, at kT/h over the highest in free energy of the top and the two sides, with no tunnelling, diffusion or count of equivalent paths. Where two fragments meet, a constant is per site, and is to be multiplied by both coverages. The adsorbate's atoms vibrate harmonically on a rigid slab, with imaginary modes and those under 50 cm⁻¹ raised to that, which understates the entropy of what is loosely bound.", "°C": [200, 300, 400], "forward": {"rev-vdW-DF2_zero_point_change_to_the_top_eV": -0.02, "rev-vdW-DF2_prefactor_over_the_top_at_300_°C_per_s": "8.1e+11", "log10_rate_constant_per_s": {"rev-vdW-DF2": [3.1, 4.6, 5.7], "r²SCAN+rVV10": [1.5, 3.3, 4.6], "optB88-vdW": [2.8, 4.4, 5.5], "RPBE": [2.0, 3.7, 5.0], "range": [1.6, 1.3, 1.1], "range_without_RPBE": [1.6, 1.3, 1.1]}}, "backward": {"rev-vdW-DF2_zero_point_change_to_the_top_eV": -0.04, "rev-vdW-DF2_prefactor_over_the_top_at_300_°C_per_s": "9.2e+11", "log10_rate_constant_per_s": {"rev-vdW-DF2": [3.4, 4.9, 5.9], "r²SCAN+rVV10": [2.0, 3.8, 5.0], "optB88-vdW": [3.1, 4.6, 5.7], "RPBE": [2.3, 4.0, 5.2], "range": [1.4, 1.1, 0.9], "range_without_RPBE": [1.4, 1.1, 0.9]}}}, "in_rev-vdW-DF2": {"apart": {"AlH(CH3)2I*": "Al to 1 Al and 1 Cu; H to 1 Al and 1 Cu; I to 1 Al and 1 Cu", "AlH(CH3)I*": "Al to 2 Al and 1 Cu; H to 1 Al; I to 1 Al and 1 Cu", "CH3*": "C to 1 Al"}, "along_the_path": {"before": {"eV_against_the_top_on_the_structures_mesh": -0.38, "parting_Al1–C6_Å": 1.98, "bonded": "Al to 1 Al and 1 Cu; H to 1 Al; I to 1 Al and 1 Cu"}, "top": {"eV_against_the_top_on_the_structures_mesh": 0.0, "parting_Al1–C6_Å": 2.62, "bonded": "Al to 1 Al and 1 Cu; C to 1 Al; H to 1 Al; I to 1 Al"}, "after": {"eV_against_the_top_on_the_structures_mesh": -0.58, "parting_Al1–C6_Å": 4.19, "bonded": "Al to 2 Al and 1 Cu; C to 1 Al; H to 1 Al; I to 1 Al"}}, "at_the_top": {"bonds_to_the_slab_Å": {"Al1–Cu(s)": [2.49], "Al1–Al(s)": [2.69], "C6–Al(s)": [2.03], "H10–Al(s)": [1.79], "I11–Al(s)": [2.74]}, "own_bonds_Å": {"Al1–C2": 1.97, "Al1–H10": 1.94, "Al1–I11": 2.89}, "bader_charge_e": -1.08, "bader_charges_e": {"Al1": 1.8, "C2": -0.71, "C6": -0.78, "I11": -0.66}, "work_function_eV": {"clean": 4.6, "with_it": 4.4}, "d_band_centre_of_the_bonded_atoms_when_clean_eV": -3.3, "largest_move_of_a_slab_atom_Å": 0.84, "wavenumbers_cm-1": "106i 23 38 76 80 117 122 125 154 170 193 228 421 546 567 609 616 654 672 676 1176 1209 1210 1357 1393 1398 1406 2873 2908 2930 3009 3011 3012", "structure_Å": "Al1 0.00 0.00 1.61; C2 0.67 -0.86 3.25; H3 0.02 -0.68 4.12; H4 1.67 -0.47 3.48; H5 0.75 -1.95 3.11; C6 -2.59 0.01 2.00; H7 -2.86 0.98 2.45; H8 -1.82 -0.46 2.64; H9 -3.44 -0.68 2.15; H10 -0.69 -1.57 0.70; I11 -0.02 2.72 2.60; Al(s) 0.03 -1.08 -0.86; Cu(s) 0.98 1.18 -0.35; Al(s) -2.90 0.16 -0.01; Al(s) -0.41 3.42 -0.02"}}, "doubts": ["Some of these results are doubtful; see the notes after them."], "notes_on_the_results": {"doubts": ["AlH(CH3)2I* is 0.22 eV higher in rev-vdW-DF2 in the lowest pose found with no bond past the usual limit.", "The top moves an atom of the slab by 0.84 Å, so it doesn't simply lie on the face as that was cut."]}, "run_times": ["a search for a fragment's poses with the learned potential PET-MAD (83 atoms): 919 s on 16 vCPUs (Intel Xeon).", "a search for a step's saddles with the learned potential PET-MAD, 2 runs (83 atoms): 2,061 to 4,277 s each on 16 vCPUs (Intel Xeon).", "rev-vdW-DF2 search for a saddle and its ends in our DFT code, with the learned potential PET-MAD choosing the steps, 5 runs (83 atoms): 854 to 6,592 s each on 16 vCPUs (AMD EPYC, Intel Xeon).", "rev-vdW-DF2 relaxation of a slab in our DFT code (72 atoms): 53 s on 16 vCPUs (Intel Xeon).", "rev-vdW-DF2 single point on a slab in our DFT code, with a search for lower electronic states, 3 runs (72 to 83 atoms): 18 to 353 s each on 16 vCPUs (AMD EPYC, Intel Xeon).", "r²SCAN+rVV10 single point on a slab in our DFT code, with a search for lower electronic states, 2 runs (72 to 83 atoms): 322 to 544 s each on 16 vCPUs (Intel Xeon).", "optB88-vdW single point on a slab in our DFT code, with a search for lower electronic states, 2 runs (72 to 83 atoms): 32 to 48 s each on 16 vCPUs (AMD EPYC, Intel Xeon).", "RPBE single point on a slab in our DFT code, with a search for lower electronic states, 2 runs (72 to 83 atoms): 27 to 86 s each on 16 vCPUs (AMD EPYC, Intel Xeon).", "searches for saddles and their ends with a learned potential, and not DFT (83 atoms): 35 s on one shared H100.", "rev-vdW-DF2 force constants of an adsorbate by finite differences in our DFT code, 2 runs (83 atoms): 379 to 491 s each on 16 vCPUs (AMD EPYC)."]}